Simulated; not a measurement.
{"formula": "La2YScS6", "space_group": "P2_1/c", "property": "electric field gradients and quadrupole couplings", "method": {"name": "r²SCAN", "program": "dft", "known_error": "In our tests on 74 crystals, 83 quadrupole couplings of various elements lay typically 10% from the measured ones, and within 25% four times in five, though small ones can be far off."}, "notes": ["The gradients are for atoms at rest. Vzz is the tensor's principal value of largest size. A coupling is the size of eQVzz/h, for the isotope's tabulated quadrupole moment Q (Stone, IAEA, INDC(NDS)-0833, 2021). A site's number counts its element's sites in the structure's order.", "The remaining notes are on the crystal's structure and ground state.", "The gap in r²SCAN is typically 20 to 30% too narrow, by our tests."], "caution": "Some of these results are doubtful; see the notes after them.", "structure": {"cell": {"a": 6.696, "b": 7.32, "c": 11.844, "beta": 123.84}, "sites": [["La", "4e", 0.2849, 0.0918, 0.7512], ["Y", "2a", 0, 0, 0], ["Sc", "2d", 0.5, 0, 0.5], ["S", "4e", 0.1272, 0.0435, 0.2576], ["S", "4e", 0.2519, 0.6831, 0.0639], ["S", "4e", 0.3914, 0.1943, 0.0655]], "relaxed_in": "r²SCAN", "starting_structure": "a calculated one from the Alexandria database"}, "values": {"sites": {"La": {"Vzz_1e21_V_per_m2": -10.3, "asymmetry": 0.45, "isotope": "139La", "quadrupole_coupling_size_MHz": 51.3, "highest_NQR_line_MHz": 10.8}, "Y": {"Vzz_1e21_V_per_m2": 2.38, "asymmetry": 0.85}, "Sc": {"Vzz_1e21_V_per_m2": 1.33, "asymmetry": 0.7, "Vzz_axis": "at 79° to its shortest bond (to S)", "isotope": "45Sc", "quadrupole_coupling_size_MHz": 7.1, "highest_NQR_line_MHz": 1.44}, "S1": {"Vzz_1e21_V_per_m2": -1.61, "asymmetry": 0.63, "isotope": "33S", "quadrupole_coupling_size_MHz": 2.7, "highest_NQR_line_MHz": 1.44}, "S2": {"Vzz_1e21_V_per_m2": -2.24, "asymmetry": 0.86, "isotope": "33S", "quadrupole_coupling_size_MHz": 3.77, "highest_NQR_line_MHz": 2.1}, "S3": {"Vzz_1e21_V_per_m2": -3.05, "asymmetry": 0.4, "isotope": "33S", "quadrupole_coupling_size_MHz": 5.12, "highest_NQR_line_MHz": 2.63}}}, "ground_state": {"method": "r²SCAN", "program": "dft", "energy_above_hull_meV_per_atom": 12, "magnetic_order": "none"}, "notes_on_the_results": {"notes": ["Where the asymmetry is near 1, Vzz's sign and axis say little."]}, "run_times": {"this_property": ["r²SCAN single point with electric field gradients (20 atoms, 90 k-points): 14 s on 16 vCPUs (AMD EPYC)."]}}